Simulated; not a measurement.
{"formula": "Zr2NiSb", "space_group": "P2_1/m", "property": "plasma frequency and Fermi velocity", "method": {"name": "r²SCAN", "program": "The DFT code and BoltzTraP2 26.3.1", "known_error": "In our tests on 28 metals, its plasma frequencies missed the measured ones by 13% in the median and were mostly too high, most of all in the magnets Fe and FeSn, at 1.7 and 2.6 times the measured."}, "notes": ["BoltzTraP2 interpolated the bands from 462 irreducible k-points. The sums over the Fermi surface are at 300 K, without spin–orbit coupling. The plasma frequency is Drude's, unscreened. All electrons are taken to have one mean free path λ, which isn't calculated. Correlations that make electrons heavier are left out.", "These are the figures of the magnetic order that is given, and can change much with that order."], "caution": "The crystal's structure or ground state is in some doubt; see the notes after the results.", "values": {"plasma_frequency_eV": 2.76, "rms_fermi_velocity_1e5_m_per_s": 2.84, "resistivity_times_mean_free_path_1e-16_ohm_m2": 19.6, "lowest_plasma_frequency_eV": 1.77, "highest_plasma_frequency_eV": 3.71, "resistivity_times_mean_free_path_along_best_axis_1e-16_ohm_m2": 11.2, "resistivity_times_mean_free_path_along_worst_axis_1e-16_ohm_m2": 47.4}, "structure": {"cell": {"a": 5.61, "b": 3.821, "c": 7.839, "beta": 109.41}, "sites": [["Zr", "2e", 0.1863, 0.25, 0.4091], ["Zr", "2e", 0.7505, 0.25, 0.9431], ["Ni", "2e", 0.125, 0.25, 0.7966], ["Sb", "2e", 0.6264, 0.25, 0.2883]], "relaxed_in": "r²SCAN", "starting_structure": "a calculated one from the Alexandria database"}, "ground_state": {"method": "r²SCAN", "program": "dft", "energy_above_hull_meV_per_atom": 48, "magnetic_order": "antiferromagnetic", "kind_of_order_is_decided_in_this_method": false}, "notes_on_the_results": {"notes": ["The plasma frequency is 3.71 eV along b, 2.44 at 3° from a and 1.77 at 3° from the normal to the ab plane, with a root mean square of 2.76. On their own k-mesh, these sums have 0.72 states per eV and atom at the Fermi level.", "The resistivity times λ is 11.2 × 10⁻¹⁶ Ω m² along b, 23.4 along a and 47.4 normal to the ab plane, with a harmonic mean of 19.6.", "The remaining notes are on the crystal's structure and ground state.", "The magnetic order is undecided, since the lowest states are too close to rank with confidence. DFT often gives a metal weak moments that the real one lacks, so this one's may not be real."]}, "run_times": {"this_property": ["r²SCAN single point with band energies, 6 runs (16 atoms, 320 k-points, spin-polarised): from 41 s (bands at 75 k-points) to 2.1 min (bands at 320 k-points) on 16 vCPUs (AMD EPYC), summing to 8.0 min.", "BoltzTraP2, band interpolation and Boltzmann transport, 3 runs (16 atoms, 26 bands): from 5 s (75 irreducible k-points) to 5 s (462 irreducible k-points) on 4 vCPUs (AMD EPYC), summing to 15 s.", "Together these used 2.1 vCPU-hours."]}}